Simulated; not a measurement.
{"formula": "Na3AgS2", "space_group": "Ibam", "property": "refractive index and optical absorption", "method": {"name": "r²SCAN by independent particles, moved to HSE06's gap, without excitons, local fields, phonons or spin–orbit coupling", "program": "dft", "known_error": "In our tests on 54 crystals with direct gaps over 1.2 eV, it missed the refractive index measured below the gap by 3% on average, while Abbe numbers were about a quarter too high, and absorption near the edge was often only half the measured."}, "notes": ["The onsets share the error of HSE06's gap. In our tests on 80 compounds of Cu or Ag, HSE06 missed the measured gap by 0.35 eV on average, and was usually too narrow.", "The remaining notes are on the crystal's structure and ground state.", "r²SCAN puts Cu's and Ag's filled d levels too high, so such a compound's gap is typically 0.6 to 1.1 eV too narrow, and can close."], "caution": "The crystal's structure or ground state is in some doubt; see the notes after the results.", "values": {"refractive_index_at_long_wavelengths": 1.98, "electronic_permittivity": 3.92, "refractive_index_at_589_nm": 2.07, "refractive_index_at_589_nm_by_polarisation": {"along a": 2.09, "along b": 2.08, "along c": 2.03}, "birefringence_at_long_wavelengths": 0.058, "birefringence_at_589_nm": 0.06, "abbe_number": 15, "onset_of_direct_absorption_at_1_per_μm_eV": 3.76, "onset_above_band_gap_eV": 0.51, "onset_of_direct_absorption_at_10_per_μm_eV": 4.28, "direct_absorption_at_589_nm_per_μm": 0, "efficiency_of_an_ideal_solar_cell_0.5_μm_thick_by_direct_absorption_percent": 0.4}, "structure": {"cell": {"a": 6.4, "b": 12.566, "c": 6.876}, "sites": [["Na", "4a", 0, 0, 0.25], ["Na", "8g", 0, 0.2665, 0.25], ["Ag", "4d", 0.5, 0, 0], ["S", "8j", 0.2302, 0.1313, 0]], "relaxed_in": "r²SCAN", "starting_structure": "a measured one from the Crystallography Open Database"}, "ground_state": {"method": "r²SCAN", "program": "dft", "energy_above_hull_meV_per_atom": 0, "magnetic_order": "none"}, "notes_on_the_results": {"notes": ["Every transition is moved up by 0.61 eV, which makes the least direct gap 3.56 eV, as in HSE06. The band gap in HSE06 is 3.25 eV, and without phonons nothing is absorbed between the two.", "The transition across r²SCAN's least direct gap, at Γ, is forbidden or nearly so: its Kane energy 2|p|²/m is under 0.01 eV. The first transition at that point whose mean Kane energy is 1 eV or more lies 0.24 eV higher.", "Some polarisation reaches 1 per μm at 3.72 eV, and at 3.87 eV all of them do, a spread of 0.15 eV. By axis, it is first reached at 3.76 eV along a, 3.87 eV along b and 3.72 eV along c.", "Up to 11 eV, the mean ε₂, smoothed, has peaks of 7.8 at 5.2 eV, 7.3 at 5.8 eV and 4.3 at 9.0 eV.", "The remaining notes are on the crystal's structure and ground state.", "Learned potentials relaxed some other structures of this formula and put them higher, and DFT didn't calculate them, so one may still be lower."]}, "run_times": {"this_property": ["HSE06 single point with band energies (12 atoms, 32 k-points, bands at 4 k-points): 21 s on 16 vCPUs (AMD EPYC).", "r²SCAN single point with independent-particle optics, 2 runs (12 atoms, 72 k-points): 15 s (1 k-point for the optics, 24 empty bands) and 2.7 min (52 empty bands) on 4 vCPUs (AMD EPYC).", "Together these used 18 vCPU-minutes."]}}